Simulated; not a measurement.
{"formula": "Hf5In4Al", "space_group": "P4/mmm", "property": "optical response and colour of a metal", "method": {"name": "r²SCAN", "program": "dft", "known_error": "In our tests on 21 metals, its reflectance near 633 nm missed the measured one by 4 percentage points in the median, but by 19 to 28 in copper, TiN and AuAl₂, and in an earlier test by 38 in VN."}, "notes": ["The spectrum is that of independent particles, without local fields or spin–orbit coupling. The free electrons' damping isn't calculated, but taken as 0.1 eV. The transitions between bands are smeared by 0.1 eV, and their lifetimes, which would smooth peaks and dips, are left out.", "A reflectance is a flat surface's at normal incidence, and the colour is that of its mirror reflection in daylight. They and ε are means over polarisations. The film is free-standing and has that mean ε, and the sunlight is AM1.5G. The sphere is far smaller than the wavelength, and a value for a range is a mean over photon energy.", "The lowest plasmon is taken as the first energy at which ε₁ rises through zero with an ε₂ under 2, or under 5 if that zero is sharp. The strongest peak of energy loss can lie far higher. Over 8 eV ε₁ often grazes zero, so the plasmon can be many eV wide, and another zero could have counted. Its energy hasn't been tested against measurement."], "structure": {"cell": {"a": 3.079, "c": 21.94}, "sites": [["Hf", "1a", 0, 0, 0], ["Hf", "2g", 0, 0, 0.2031], ["Hf", "2g", 0, 0, 0.4104], ["In", "2h", 0.5, 0.5, 0.1018], ["In", "2h", 0.5, 0.5, 0.3058], ["Al", "1d", 0.5, 0.5, 0.5]], "relaxed_in": "r²SCAN", "starting_structure": "a calculated one from the Alexandria database"}, "values": {"unscreened_plasma_energy_of_free_electrons_eV": 4.79, "least_unscreened_plasma_energy_over_polarisations_eV": 2.52, "polarisation_of_plasmon_and_onset": "across c", "lowest_plasmon_eV": 14.27, "interband_onset_eV": null, "reflectance_percent": {"450 nm": 45, "550 nm": 48, "633 nm": 49, "650 nm": 49}, "permittivity_at_633_nm": {"ε1": 3.0, "ε2": 18}, "interband_ε2": {"0.5 eV": 63, "0.75 eV": 23, "1 eV": 15, "1.25 eV": 16, "1.5 eV": 20, "2 eV": 17, "3 eV": 16, "5 eV": 11}, "colour_CIELAB": {"L*": 75, "a*": 0, "b*": 3, "C*": 3}, "sunlight_absorbed_by_an_opaque_piece_percent": 45, "daylight_through_a_10_nm_film_percent": 27, "width_of_hyperbolic_range_eV": 0.0, "absorption_of_a_small_sphere_in_water_um2_per_um3": {"400 to 700 nm": 14, "700 to 1350 nm": 6.9}, "mean_interband_ε2_from_800_to_2500_nm": 23}, "ground_state": {"method": "r²SCAN", "program": "dft", "energy_above_hull_meV_per_atom": 14, "magnetic_order": "none"}, "notes_on_the_results": {"notes": ["The free electrons' plasma energy is 4.79 eV (5.6 across c and 2.5 along c). The plasmon is given for light polarised across c, where the crystal conducts best. That polarisation's ε₁ first rises through zero at 1.43 eV, but with an ε₂ of 16 that is too damped to count as a plasmon. The lowest zero that is sharp, or has little loss, is the plasmon at 14.27 eV.", "Up to 8 eV, the mean ε₂ of the transitions between bands has a local peak of 20 at 1.5 eV. For light polarised across c, the ε₂ of the transitions between bands is already over 1 at 0.3 eV, the lowest energy that is looked at, so no onset is given. A clear window, in which it stays under 1 just above the plasmon, is looked for only where the plasmon lies under 5 eV.", "The absorption of a small sphere of it in water has no strong, clear peak between 0.5 and 5 eV, but rises to 45 μm² per μm³ by 5 eV. The sphere's plasmon needs ε₁ near −3.5 and a small ε₂.", "From 3.79 eV to 5.15 eV, ε₁ is negative for one polarisation and positive for another, and that is the widest of several such stretches. But to count as hyperbolic it has to be larger in size than ε₂ in both, and no such range is 0.05 eV wide. Within that stretch it comes nearest at 4.92 eV, where ε is −3.6 + 12i across c and 0.98 + 9.7i along c."]}, "run_times": {"this_property": ["r²SCAN single point with independent-particle optics (10 atoms, 288 k-points, 144-point k-mesh for the optics, 180 bands, k·p interpolation between the k-points): 2.6 min on 4 vCPUs (AMD EPYC)."]}}